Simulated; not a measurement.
{"formula": "Cs2VTeSe2", "space_group": "C2/m", "property": "altermagnetism and spin splitting", "method": {"name": "r²SCAN+rVV10", "program": "dft", "known_error": "Its classing of a given order agreed with a second analysis for all 137 antiferromagnets in our tests, so it is as sure as the calculated order and structure."}, "notes": ["The values leave out spin–orbit coupling.", "The remaining notes are on the crystal's structure and ground state.", "Without a U, the gap in r²SCAN+rVV10 of a compound with moments on an open d shell can be several times too narrow.", "r²SCAN+rVV10 can choose the wrong magnetic order, or give one to a crystal that really has none."], "values": {"is_altermagnet": false, "largest_spin_moment_within_a_sphere_μB": 0.49}, "structure": {"cell": {"a": 14.364, "b": 7.567, "c": 10.468, "beta": 125.16}, "sites": [["Cs", "4i", 0.0753, 0, 0.3554], ["Cs", "4i", 0.2754, 0, 0.164], ["V", "4i", 0.3983, 0, 0.8427], ["Te", "4i", 0.3998, 0, 0.6048], ["Se", "4g", 0, 0.2513, 0], ["Se", "4i", 0.2178, 0, 0.7778]], "relaxed_in": "r²SCAN+rVV10", "starting_structure": "a calculated one from the Open Quantum Materials Database"}, "ground_state": {"method": "r²SCAN+rVV10", "program": "dft", "energy_above_hull_meV_per_atom": 26, "magnetic_order": "antiferromagnetic"}, "notes_on_the_results": {"notes": ["In the calculated order, spins are opposed in all of the V–V pairs at 2.88 Å. The real crystal's pattern can be another.", "It isn't an altermagnet, since a translation takes one spin's atoms to the other's, which makes the two spins' bands the same at every k-point. None of the orders that were searched is one."]}}